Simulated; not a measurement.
{"formula": "Nd4Ge3S12", "space_group": "R3c", "property": "elastic stiffness", "method": {"name": "r²SCAN, from the stresses under strains of about 1% with the atoms relaxed, at 0 K", "program": "our DFT code", "known_error": "In our tests of r²SCAN on semiconductors and insulators without moments, the bulk modulus was typically 6% from the measured one (167 crystals), and the shear modulus 4%, mostly too high (57)."}, "notes": ["The constants are the independent ones, in Voigt's notation, with x along a and y in the plane of a and b.", "The first three moduli are a polycrystal's, as Hill's means of Reuss's and Voigt's bounds, and they give the sound speeds and the Debye temperature. The hydrostatic bulk modulus is a single crystal's, in the limit of zero pressure. The minimum conductivity is Cahill's estimate of what vibrations alone would carry in the same solid fully disordered, at high temperature, and isn't the crystal's.", "An elastically stable crystal can still have unstable vibrations.", "With 4f held in the core, any softening from those electrons' order or their response to a strain is left out. In our tests on 19 such crystals of trivalent lanthanides, eight of them elements, the bulk modulus was typically 4% from the measured one.", "The remaining notes are on the crystal's structure and ground state.", "Nd is calculated as trivalent, with its 4f electrons held in the core, so their moment and levels are left out. Its PAW file is pslibrary's, regenerated with an added f projector that was set by agreement with VASP.", "The gap in r²SCAN is usually too narrow, but the 4f levels that are left out, above all Pr's and Tb's, can really lie inside a wide gap, and make the real one narrower still."], "caution": "Some of these results are doubtful; see the notes after them.", "values": {"bulk_modulus_GPa": 55.9, "shear_modulus_GPa": 15.0, "young_modulus_GPa": 41.3, "poisson_ratio": 0.38, "elastically_stable": true, "elastic_constants_GPa": {"C11": 72.3, "C12": 53.8, "C13": 37.8, "C33": 101, "C44": 21.8, "C14": 6.6}, "density_g_per_cm3": 4.49, "hydrostatic_bulk_modulus_GPa": 55.8, "bulk_modulus_bounds_GPa": [55.8, 56.1], "shear_modulus_bounds_GPa": [11.7, 18.3], "universal_anisotropy_index": 2.8, "bulk_over_shear_modulus": 3.73, "young_moduli_along_x_y_z_GPa": [25.3, 25.3, 78.4], "linear_compressibilities_along_x_y_z_per_TPa": [6.4, 6.4, 5.11], "longitudinal_sound_speed_km_per_s": 4.11, "transverse_sound_speed_km_per_s": 1.83, "mean_sound_speed_km_per_s": 2.06, "debye_temperature_K": 216, "minimum_lattice_thermal_conductivity_W_per_m_K": 0.54}, "measured": ["Measured: density 4.59 g/cm³ (hexagonal, X-ray density).", "Measured: density 4.59 g/cm³ (rhombohedral R3c, X-ray density).", "Measured: density 4.59 g/cm³ (rhombohedral, hexagonal axes, calculated from X-ray cell)."], "structure": {"cell": {"a": 19.434, "c": 7.998}, "sites": [["Nd", "6a", 0, 0, 0], ["Nd", "18b", 0.0051, 0.2334, 0.2116], ["Ge", "18b", 0.1466, 0.4675, 0.3268], ["S", "18b", 0.0635, 0.3933, 0.526], ["S", "18b", 0.0872, 0.2016, 0.5034], ["S", "18b", 0.1237, 0.0609, 0.25], ["S", "18b", 0.1527, 0.3792, 0.1643]], "relaxed_in": "r²SCAN", "starting_structure": "a calculated one from the Materials Project"}, "ground_state": {"method": "r²SCAN", "program": "our DFT code", "energy_above_hull_meV_per_atom": 0, "magnetic_order_without_4f_moments": "none"}, "notes_on_the_results": {"notes": ["The crystal is so anisotropic that its polycrystal's shear modulus, and what follows from that, is only a rough guide."]}, "run_times": {"this_property": ["Our DFT code, r²SCAN relaxation in a fixed cell for the elastic constants, 5 runs (38 atoms, 28 k-points): from 35 s (3 steps) to 1.8 min (7 steps) on 16 vCPUs, summing to 6.3 min."]}}